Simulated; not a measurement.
{"formula": "Na4MgTeO6", "space_group": "C2", "property": "point defect", "of": {"defect": "Co on Mg's site"}, "method": {"name": "r²SCAN supercell at one k-point, searched from several starting structures in PBEsol, corrected for its size, and set against HSE06's band edges", "program": "VASP 6.6.1, with our DFT code for the band edges and the permittivity, and pydefect 0.10.1 for the correction", "known_error": "Twenty-nine levels of Ti to Cu, nearly all in tetrahedral semiconductors, were 0.2 eV from measured ones on average, but both in gaps of over 3.5 eV were 0.8 too high; formation energies were 0.5 eV off for Schottky and Frenkel pairs, nearly all in halides, and a like calculation of neutral oxygen vacancies was 0.8 eV off."}, "notes": ["Charges from +3 to −1 were calculated, in a supercell of 96 atoms whose images lie 10.9 Å apart. There, at one mean-value k-point, away from Γ, VASP relaxed 26 defect structures with PBEsol, and then, with r²SCAN, the best at each charge that the defect held. A relaxation stops, often at its first step in the second functional, once it is predicted to gain under 4 meV more in the first or 8 meV in the second, and that gain is counted. One that runs out of steps may have up to 50 meV left. The size correction (after Kumagai and Oba) uses a static permittivity of 6.8 to 10.8 by axis.", "Only the nearest neighbours are listed, so longer bonds may be left out.", "The remaining notes are on the crystal's structure and ground state.", "The gap in r²SCAN is typically 20 to 30% too narrow, by our tests."], "caution": "Some of these results are doubtful; see the notes after them.", "values": {"stable_charges": null, "transition_levels": null, "formation_energy_with_fermi_level_at_valence_band_top_eV": null, "formation_energy_with_fermi_level_in_mid_gap_eV": null}, "structure": {"cell": {"a": 5.449, "b": 9.397, "c": 5.67, "beta": 109.25}, "sites": [["Na", "2a", 0, 0, 0], ["Na", "2a", 0, 0.3177, 0], ["Na", "2a", 0, 0.6637, 0], ["Na", "2b", 0, 0.1597, 0.5], ["Mg", "2b", 0, 0.8273, 0.5], ["Te", "2b", 0, 0.4927, 0.5], ["O", "4c", 0.2001, 0.6477, 0.7077], ["O", "4c", 0.225, 0.4811, 0.296], ["O", "4c", 0.2361, 0.351, 0.709]], "relaxed_in": "r²SCAN", "starting_structure": "a guess, made by putting other elements into another crystal's structure, and relaxing or resizing it with learned potentials"}, "ground_state": {"method": "r²SCAN", "program": "our DFT code", "energy_above_hull_meV_per_atom": 0, "magnetic_order": "none"}, "notes_on_the_results": {"notes": ["The band edges are HSE06's, by our DFT code, 4.6 eV apart. Aligned by the mean electrostatic potential, HSE06's valence-band top lies 0.86 eV below r²SCAN's, and its conduction-band bottom 0.27 eV above r²SCAN's, whose gap is 3.48 eV with the supercell's settings. These values leave out spin–orbit coupling, which hardly changes the ground state's gap. Unless it is said below, a deep level stays put while those edges move, so its depth changes by that edge's shift.", "The defect's levels aren't settled, since at a charge of −1 a run didn't finish or didn't settle.", "The study goes on without counting those runs of the defect, so none of the numbers below is settled. As the Fermi level rises through the gap, the defect's charge goes from +2 to +1, then 0. (+2/+1) lies 0.91 eV above the valence-band top and 3.69 eV below the conduction-band bottom. (+1/0) lies 2.40 eV above the valence-band top and 2.20 eV below the conduction-band bottom.", "At a charge of +1, it has 6 O at 1.98 Å, where Mg had 6 O at 2.13 to 2.16 Å. At a charge of 0, with three unpaired electrons and 90% of the atoms' spin on one Co, it has 6 O at 2.09 to 2.19 Å, where Mg had 6 O at 2.13 to 2.16 Å. At a charge of +2, with one unpaired electron and 77% of the atoms' spin on one Co, it has 6 O at 1.87 to 1.98 Å, where Mg had 6 O at 2.13 to 2.16 Å.", "Formation energy, not settled: 0.18 eV with the Fermi level in mid-gap (−3.03 eV at the valence-band top and 0.29 eV at the conduction-band bottom), under the conditions of growth that favour the defect most, with chemical potentials, counted from the elements at 0 K, of −1.36 eV for Co and −4.86 eV for Mg, in equilibrium with solid Na₄TeO₅ from the Materials Project, solid NaCoO₂ from the Materials Project and solid Na₂TeO₃ from the Materials Project. Where the energy is below zero, the defect would form until it had moved the Fermi level.", "At a charge of +2 the defect can capture an electron from the conduction-band bottom, which frees 3.69 eV. Its luminescence isn't settled, since its levels aren't, so these numbers are only for information. The atoms then move, by 1.3 amu^½ Å in mass-weighted distance, and give 0.87 eV to phonons, so the emission peaks at 2.83 eV. Of that relaxation, 0.45 eV is the correction for the cell's size, mostly for the ions' polarisation beyond it. The motion and its forces are only those within the cell. By the forces that set off that motion, the phonons' mean energy is 65 meV, and so the Huang–Rhys factor is 13. That makes the band 0.56 eV wide at half its height in the cold, and 0.61 eV at 300 K. The two states' parabolas cross 2.3 eV up, which is the classical barrier to capture without light. Any error in HSE06's gap passes into these energies.", "At a charge of 0 and −1 at least one starting structure didn't settle, or rearranged the whole cell, and is left out. Where Co has a partly filled d or f shell, its levels are less sure, since r²SCAN misplaces such a shell.", "Another form of this crystal is 1 meV per atom lower, so this one may be unstable to a distortion that this supercell can't hold."]}, "run_times": {"this_property": ["Our DFT code, r²SCAN single point (12 atoms, 84 k-points): 12 s on 4 vCPUs (Intel Xeon).", "Our DFT code, HSE06 single point with band energies (12 atoms, 36 k-points, bands at 1 k-point): 48 s on 16 vCPUs (Intel Xeon).", "Our DFT code, r²SCAN single point with band energies (12 atoms, 135 k-points, bands at 4 k-points): 17 s on 4 vCPUs (Intel Xeon).", "Our DFT code, r²SCAN DFPT Γ-point phonons, permittivity and Born charges with their ground state (12 atoms, 84 k-points, further k-points of its own for the field's response): 41 s on 16 vCPUs (Intel Xeon).", "pydefect, finite-size charge corrections, 25 runs: 2 to 3 s each on 4 vCPUs, summing to 57 s.", "Its runs, timed or not, include those on the perfect crystal, and any on an element, but not those behind its hull of competing phases."]}}